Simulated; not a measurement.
{"formula": "NaP15", "space_group": "P-1", "property": "point defect", "of": {"defect": "Ge on P's site", "site": ["P", "2i", 0.3382, 0.6885, 0.9326]}, "method": {"name": "r²SCAN+rVV10 supercell at one k-point, searched from several starting structures in PBEsol, corrected for its size, and set against HSE06's band edges", "program": "VASP 6.6.1, with our DFT code for the band edges and the permittivity, and pydefect 0.10.1 for the correction", "known_error": "Twenty-four acceptors' levels were 0.26 eV from measured ones on average, and mostly too deep; formation energies were 0.5 eV off for Schottky and Frenkel pairs, nearly all in halides, and a like calculation of neutral oxygen vacancies was 0.8 eV off."}, "notes": ["Only the nearest neighbours are listed, so longer bonds may be left out.", "The remaining notes are on the crystal's structure and ground state.", "The gap in r²SCAN+rVV10 is typically 20 to 30% too narrow, by our tests."], "caution": "Some of these results are doubtful; see the notes after them.", "values": {"host_band_gap_eV": 2.04, "stable_charges": null, "transition_levels": [{"charges": "+1/-1", "above_valence_band_eV": null, "below_conduction_band_eV": null}], "formation_energy_with_fermi_level_at_valence_band_top_eV": {"+1": null, "-1": 1.75}, "formation_energy_with_fermi_level_in_mid_gap_eV": 0.73, "growth_for_these_energies": {"favours_the_defect": "most", "chemical_potentials_from_elements_at_0_K_eV": {"Ge": -0.02, "P": -0.02}, "in_equilibrium_with": ["solid GeP from the Materials Project", "solid NaGe₃P₃ from the Materials Project"]}}, "structure": {"cell": {"a": 6.965, "b": 9.101, "c": 11.546, "alpha": 92.58, "beta": 100.03, "gamma": 106.96}, "sites": [["Na", "2i", 0.2109, 0.2113, 0.4985], ["P", "2i", 0.0122, 0.3392, 0.9037], ["P", "2i", 0.0221, 0.4446, 0.3361], ["P", "2i", 0.0193, 0.9013, 0.1614], ["P", "2i", 0.1073, 0.9133, 0.3515], ["P", "2i", 0.1054, 0.758, 0.7959], ["P", "2i", 0.2147, 0.5945, 0.2312], ["P", "2i", 0.2582, 0.4796, 0.6703], ["P", "2i", 0.2859, 0.8635, 0.6662], ["P", "2i", 0.3074, 0.9883, 0.0942], ["P", "2i", 0.3119, 0.4533, 0.8631], ["P", "2i", 0.3382, 0.6885, 0.9326], ["P", "2i", 0.3487, 0.8082, 0.3556], ["P", "2i", 0.3765, 0.2377, 0.1354], ["P", "2i", 0.4656, 0.0804, 0.7726], ["P", "2i", 0.4937, 0.7152, 0.6716]], "relaxed_in": "r²SCAN+rVV10", "starting_structure": "a calculated one from the Materials Project"}, "ground_state": {"method": "r²SCAN+rVV10", "program": "our DFT code", "energy_above_hull_meV_per_atom": 0, "magnetic_order": "none"}, "notes_on_the_results": {"notes": ["Charges from +1 to −1 were calculated, in a supercell of 64 atoms whose images lie 9.7 Å apart. There, at one mean-value k-point, away from Γ, VASP relaxed eleven defect structures with PBEsol, and then, with r²SCAN+rVV10, the best at each charge that the defect held. A relaxation stops, often at its first step in the second functional, once it is predicted to gain under 4 meV more in the first or 8 meV in the second, and that gain is counted. One that runs out of steps may have up to 50 meV left. The size correction (after Kumagai and Oba) uses a static permittivity of 7.7 to 11.4 by axis. Of three sites it is on the one that is lowest at a charge of −1, by 0.09 and 0.13 eV in PBEsol. Its other charges were started only there, and on another site its levels may differ. Of the 15 sites that P has, only three were calculated.", "Aligned by the mean electrostatic potential, HSE06's valence-band top lies 0.26 eV below r²SCAN+rVV10's, and its conduction-band bottom 0.24 eV above r²SCAN+rVV10's, whose gap is 1.54 eV with the supercell's settings. Unless it is said below, a deep level stays put while those edges move, so its depth changes by that edge's shift.", "At a charge of −1, it has 3 P at 2.38 to 2.49 Å, where P had 3 P at 2.20 to 2.31 Å, and lies 0.3 Å off the site. At a charge of +1, it has 5 P at 2.39 to 2.88 Å, where P had 3 P at 2.20 to 2.31 Å, and lies 0.5 Å off the site.", "The following capture's numbers are only for information, and aren't settled, since the energy of one of its two charges isn't. At a charge of 0 the defect can capture an electron from the conduction-band bottom, which frees 1.48 eV. The atoms then move, by 3.8 amu^½ Å in mass-weighted distance, and give 0.25 eV to phonons, so the emission peaks at 1.24 eV. Of that relaxation, 0.03 eV is the correction for the cell's size, mostly for the ions' polarisation beyond it. The motion and its forces are only those within the cell. By the forces that set off that motion, the phonons' mean energy is 23 meV. That makes the band 0.18 eV wide at half its height in the cold, and 0.27 eV at 300 K. The classical barrier to capture and the Huang–Rhys factor are too sensitive to the small forces that were left on the initial structure to be given. Any error in HSE06's gap passes into these energies. This capture is at the level (0/−1), 0.56 eV above the valence-band top and 1.48 eV below the conduction-band bottom. That isn't among the levels above, since the state at a charge of 0 seems to miss being stable by 0.07 eV (which isn't settled) where it comes nearest. In that state, with one unpaired electron and 32% of the atoms' spin on one Ge, it has 3 P at 2.38 to 2.43 Å, where P had 3 P at 2.20 to 2.31 Å, and lies 0.4 Å off the site. Stiff modes rule the phonons' mean energy, so a Huang–Rhys factor made from it would be a lower bound. In our tests in GaN, this method's emission peaks were 0.15 to 0.9 eV too low.", "This method gives each carrier all of its band edge's move from r²SCAN to HSE06, or none of it, though a carrier may really take a part. Carriers that several atoms near the defect share are given none, which may leave the calculated state too low at a charge of +1. Carriers in a wide orbital are given all of it, which raises the calculated state by 0.3 eV at a charge of 0, and may be too much. So the energy at a charge of +1 or 0 turns on that, and isn't settled. That leaves the list of stable charges and the level (+1/−1) unsettled.", "These numbers aren't settled, and are only for information. The charges that came out stable are +1 and −1. With the Fermi level at the valence-band top, the formation energy came out at 0.49 eV at a charge of +1 and 1.20 eV at 0. Counted from the valence-band top, the runs put the level (+1/−1) at 0.63 eV.", "With the Fermi level less than 0.29 eV below the conduction-band bottom its energy is below zero, so it would form until it had pushed the Fermi level back."]}, "run_times": {"this_property": ["Our DFT code, r²SCAN single point, 2 runs (32 atoms): 8 s (18 k-points) and 24 s (72 k-points) on 16 vCPUs (AMD EPYC).", "Our DFT code, r²SCAN single point with band energies, 3 runs (32 atoms, 18 k-points): from 15 s (bands at 30 k-points) to 31 s (bands at 96 k-points) on 16 vCPUs (AMD EPYC), summing to 71 s.", "Our DFT code, HSE06 single point with band energies (32 atoms, 18 k-points, bands at 5 k-points): 4.5 min on 32 vCPUs (Intel Xeon).", "Our DFT code, r²SCAN single point with band energies (32 atoms, 30 k-points, bands at 4 k-points): 16 s on 16 vCPUs (Intel Xeon).", "Our DFT code, r²SCAN DFPT Γ-point phonons, permittivity and Born charges with their ground state (32 atoms, 24 k-points, further k-points of its own for the field's response): 4.3 min on 16 vCPUs (Intel Xeon).", "pydefect, finite-size charge corrections, 12 runs: 2 to 3 s each on 4 vCPUs (AMD EPYC), summing to 31 s.", "Its runs, timed or not, include those on the perfect crystal, and any on an element, but not those behind its hull of competing phases."]}}